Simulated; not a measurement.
{"formula": "Pd3Te2", "space_group": "Cmcm", "property": "dilute substitutional solute", "of": {"solute": "Sn"}, "method": {"name": "r²SCAN supercell, relaxed in a fixed cell and corrected for its strain", "program": "dft", "known_error": "In pure non-magnetic metals, plain r²SCAN missed 22 measured heats of solution by 0.13 eV on average and up to 0.5, 32 changes of volume by 0.6 Å³ and up to 3.8, with transition metals' the worst, and 18 bindings with a vacancy by 0.07 eV and up to 0.2, and all three heats at saturation were 0.3 to 0.7 eV too high; no compound was checked."}, "notes": ["One atom of Sn took the place of one of Te or Pd in a supercell of 60 atoms that repeats every 11.7 Å, and the atoms were relaxed in the fixed cell. Each of four unlike sites was calculated.", "An element's sites are numbered in the order in which the structure lists them.", "The values leave out spin–orbit coupling.", "The remaining notes are on the crystal's structure and ground state.", "A real form can lie above another if it is made at high pressure or temperature. DFT can also misrank two forms, as r²SCAN puts rutile above anatase, and hcp Co above bcc."], "values": {"replaces": "Te", "site": ["Te", "4c", 0, 0.2587, 0.25], "heat_of_solution_from_its_element_eV": -0.9, "chemical_potential_of_the_replaced_atom_for_that_heat_from_its_element_eV": -0.46, "heat_of_solution_at_saturation_eV": 0.49, "change_of_volume_Å3_per_solute_atom": -2.4}, "structure": {"cell": {"a": 3.895, "b": 12.776, "c": 7.969}, "sites": [["Pd", "4c", 0, 0.4666, 0.25], ["Pd", "8f", 0, 0.3371, 0.5684], ["Te", "4a", 0, 0, 0], ["Te", "4c", 0, 0.2587, 0.25]], "relaxed_in": "r²SCAN", "starting_structure": "a calculated one from the Materials Project"}, "ground_state": {"method": "r²SCAN", "program": "dft", "energy_above_hull_meV_per_atom": 63, "magnetic_order": "none"}, "notes_on_the_results": {"notes": ["Its heat of solution on Te2 is −0.90 eV, counted from grey Sn (space group Fd-3m), so dissolving it gives off heat. That is for the growth of the host that favours the solute most, with a chemical potential, counted from the element at 0 K, of −0.46 eV for Te, in equilibrium with solid Pd₉Te₄ from the Materials Project. The heat would be −0.77 eV on Te1, 0.62 eV on Pd1 and 0.92 eV on Pd2, in the growth that favours each. At saturation the heat on Te2 is 0.49 eV, with chemical potentials, counted from the elements at 0 K, of −1.36 eV for Sn and −0.43 eV for Te, in equilibrium with solid PdTe from the Materials Project and solid Pd₅SnTe₂ from Alexandria. That heat depends on how stable solid Pd₅SnTe₂ really is, for which only a predicted structure was used. The higher the heat at saturation, the less dissolves. r²SCAN puts grey tin about 0.1 eV too low beside the metal, which raises a heat that is counted from it.", "With the Sn on Te2, relaxing moves the nearest atoms: 7 Pd by 0.03 Å inwards on average. The Sn ends 0.02 Å off the site, and as nearest neighbours has 7 Pd at 2.68 Å. By the cell's stress and the host's bulk modulus, each atom of Sn would shrink the crystal by 2.4 Å³, or 12% of a mean atom's volume. This state has no moments, and no run started with one on the solute.", "On Te1 the Sn would change the volume by −1.3 Å³, and has 8 Pd at 2.73 to 2.86 Å. On Pd1 it would change the volume by +15.1 Å³, and has 4 Pd at 2.75 to 3.21 Å and 5 Te at 2.98 to 3.06 Å. On Pd2 it would change the volume by +16.1 Å³, and has 5 Pd at 2.81 to 2.95 Å and 5 Te at 3.02 to 3.06 Å.", "No site between the atoms was calculated. Each cell was relaxed again after the Sn had been pushed 0.3 Å off its place, so that no symmetry could hold it. That gained no more than 0.02 eV. A lower form may still have been missed. Zero-point motion and the entropy of vibrations are left out.", "The remaining notes are on the crystal's structure and ground state.", "The crystal lies 63 meV per atom above another structure of this formula, one from OQMD in space group R32."]}, "run_times": {"this_property": ["Choice of a supercell: 2 s on 16 vCPUs (AMD EPYC).", "r²SCAN single point (10 atoms, 750 k-points): 13 s on 16 vCPUs (AMD EPYC).", "r²SCAN single point, 10 runs: from 9 s (10 atoms, 750 k-points) to 4.3 min (60 atoms, 5×5×5 k-mesh) on 16 vCPUs, summing to 18 min.", "r²SCAN relaxation in a fixed cell, 12 runs (60 atoms, 16 k-points): from 46 s (4 steps) to 2.6 min (6 steps) on 16 vCPUs (Intel Xeon), summing to 18 min.", "Together these used 9.6 vCPU-hours.", "Its runs, timed or not, include those on the perfect crystal, but not any shared ones behind its elements' energies and its competing phases."]}}